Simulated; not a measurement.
{"formula": "CePO4", "space_group": "P2_1/c", "property": "relaxed structure and ground state", "method": {"name": "PBE", "program": "dft", "in_general": "The crystal is relaxed with density functional theory in a plane-wave PAW code, using PBE, a GGA functional, with spin. DFT starts from a learned potential's guess (PET-MAD or PET-OMat) where that lies near the starting structure, and from the starting structure too where the guess goes far. A few collinear magnetic orders are tried wherever a moment survives, and the relaxation keeps the starting symmetry unless such an order lowers it. All this is at 0 K, for perfectly ordered crystals, without zero-point energy, spin–orbit coupling, a Hubbard U or long-range dispersion forces."}, "notes": ["Ce's 4f electrons are in the valence. Functionals often place such levels poorly, and we haven't tested PBE on them."], "caution": "Some of these results are doubtful; see the notes after them.", "values": {"volume_Å3_per_atom": 12.92, "density_g_per_cm3": 5.03, "formation_energy_eV_per_atom": -2.915, "band_gap_eV": 0.23, "least_direct_gap_eV": 0.23, "magnetic_order": "ferromagnetic", "net_spin_moment_μB_per_formula_unit": 1.0, "largest_atomic_spin_moment_μB": 0.94}, "structure": {"cell": {"a": 6.508, "b": 7.106, "c": 8.266, "beta": 125.77}, "sites": [["Ce", "4e", 0.1886, 0.1581, 0.2874], ["P", "4e", 0.3056, 0.6615, 0.1952], ["O", "4e", 0.1149, 0.6703, 0.6173], ["O", "4e", 0.1886, 0.5053, 0.2495], ["O", "4e", 0.3355, 0.6024, 0.0287], ["O", "4e", 0.4203, 0.212, 0.1283]], "relaxed_in": "PBE", "starting_structure": "a measured one from the Crystallography Open Database", "before_relaxation": {"space_group": "P2_1/c", "cell": {"a": 6.465, "b": 7.016, "c": 8.215, "beta": 126.52}, "sites": [["Ce", "4e", 0.1817, 0.1591, 0.2818], ["P", "4e", 0.3077, 0.6635, 0.1953], ["O", "4e", 0.1171, 0.668, 0.6189], ["O", "4e", 0.195, 0.5055, 0.2492], ["O", "4e", 0.3297, 0.6054, 0.0255], ["O", "4e", 0.416, 0.2164, 0.1268]]}}, "measured": ["Measured at an unlisted temperature: a = 6.465 Å, b = 7.016 Å, c = 8.215 Å and β = 126.52° (Ni et al., American Mineralogist 80, 21, 1995; COD 9001648). The relaxed volume is 3.6% larger. In the measured cell, the relaxed fractional coordinates put every atom within 0.05 Å of its measured place."], "notes_on_the_results": {"notes": ["Relaxed CePO₄: space group P2_1/c, 24 atoms in the primitive cell, 12.92 Å³ per atom, 5.03 g/cm³", "Neighbours: Ce has 9 O at 2.47 to 2.80 Å [1 more O at 3.31 Å]. P has 4 O (2 at 1.55 and 2 at 1.56 Å). O1 has 1 P at 1.56 Å and 3 Ce (1 at 2.62, 1 at 2.72 and 1 at 2.80 Å). O2 has 1 P at 1.55 Å and 2 Ce at 2.49 and 2.53 Å. O3 has 1 P at 1.56 Å and 2 Ce at 2.47 and 2.56 Å. O4 has 1 P at 1.55 Å and 2 Ce at 2.47 and 2.54 Å.", "Formation energy: −2.915 eV per atom, from fcc Ce (space group Fm-3m), black P (space group Cmce; measured enthalpies usually start from red P or else from white P, which lies higher) and O₂ molecules.", "Magnetism: undecided, since the lowest states are too close to rank with confidence. One has opposed spins and no net moment, and the results here are for another, which is ferromagnetic, with a net moment of 1.00 μB per formula unit (μ₀M = 0.150 T). The moments within atomic spheres, whose radii are about 0.4 of each atom's shortest bond and so grow with it, are Ce 0.94 μB.", "This is the lowest state found from 14 collinear starts. On the structure relaxed from parallel spins, rougher runs with fewer k-points give the states these energies in meV per Ce, by the share of Ce–Ce pairs that are opposed: parallel, 0; 1/3 at 4.15 Å, none at 4.33 Å and none at 4.47 Å, +0.4; none at 4.15 Å, all at 4.33 Å and all at 4.47 Å, +0.4; 1/3 at 4.15 Å, all at 4.33 Å and all at 4.47 Å, +0.6; all at 4.15 Å, none at 4.33 Å and all at 4.47 Å, +1.8. With the full k-points, and relaxed only where that promised a gain, the best other state lies 0.5 meV per Ce higher. The gap depends on the order: in PBE and on the same k-points, the other state, with opposed spins and no net moment, has a gap that is 0.05 eV wider. The list leaves out further states, from +0.8 up.", "Band gap (PBE): 0.23 eV, direct, at the zone-boundary point k = (0.5, 0, 0). Both edges belong to the majority spin. Here k is in the reciprocal axes of the conventional cell."]}, "run_times": {"this_calculation": ["The learned potential PET-MAD, first guess at the structure, which DFT may not use (24 atoms): 14 s on 4 vCPUs (AMD EPYC).", "PBE single point, 8 runs (24 atoms): from 10 s (36 k-points, light settings) to 2.0 min (36 k-points, spin-polarised, light settings) on 4 vCPUs, summing to 8.1 min.", "PBE single point, 14 runs (spin-polarised): from 24 s (24 atoms, 36 k-points, light settings) to 1.9 min (48 atoms, 72 k-points) on 16 vCPUs, summing to 12 min.", "PBE relaxation (24 atoms, 60 k-points, spin-polarised, 9 steps): 1.9 min on 16 vCPUs (AMD EPYC).", "PBE single point with band energies, 2 runs (24 atoms, 144 k-points, spin-polarised): 81 s (bands at 14 k-points) and 1.9 min (bands at 121 k-points) on 16 vCPUs (Intel Xeon).", "Together these used 5.3 vCPU-hours."]}}